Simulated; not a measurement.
{"formula": "MnTa2Se6", "space_group": "C2/m", "property": "band gap", "method": {"name": "HSE06, without phonons or spin–orbit coupling", "program": "dft", "known_error": "In our tests HSE06 left no gap in two magnets that are measured to have one of about 1 eV or more."}, "notes": ["The calculation keeps the crystal's symmetry, so it could miss a gap that needs orbitals or charges to order, or atoms to pair.", "Spin–orbit coupling, which is left out, can open a gap in a partly filled 4d or 5d shell.", "The remaining notes are on the crystal's structure and ground state.", "Without a U, r²SCAN+rVV10 can turn an insulating sulfide or selenide with moments into a metal, as r²SCAN did GaV₄S₈ in our tests, though most such metals had no gap in HSE06 either.", "r²SCAN+rVV10 can give a metal moments that are too large, or that the real one lacks, and can choose the wrong order."], "caution": "The crystal's structure or ground state is in some doubt; see the notes after the results.", "values": {"band_gap_eV": 0.0}, "structure": {"cell": {"a": 13.77, "b": 3.522, "c": 8.551, "beta": 107.68}, "sites": [["Mn", "2a", 0, 0, 0], ["Ta", "4i", 0.3281, 0, 0.6508], ["Se", "4i", 0.132, 0, 0.5432], ["Se", "4i", 0.1893, 0, 0.1365], ["Se", "4i", 0.4772, 0, 0.1928]], "relaxed_in": "r²SCAN+rVV10", "starting_structure": "a calculated one from the Alexandria database"}, "ground_state": {"method": "r²SCAN+rVV10", "program": "dft", "energy_above_hull_meV_per_atom": 30, "band_gap_eV": 0.0, "band_gap_with_spin_orbit_eV": 0.0, "magnetic_order": "ferromagnetic", "kind_of_order_is_decided_in_this_method": false}, "notes_on_the_results": {"notes": ["Neither spin has a gap at the Fermi level in HSE06.", "The remaining notes are on the crystal's structure and ground state.", "The magnetic order is undecided, since the lowest states are too close to rank with confidence."]}, "run_times": {"this_property": ["HSE06 single point with band energies, 2 runs (9 atoms, 96 k-points, bands at 10 k-points, spin-polarised): 1.7 to 1.9 min each on 16 vCPUs (AMD EPYC).", "PBEsol+U single point, 6 runs (9 atoms, 16 k-points, spin-polarised): 7 to 13 s each on 4 vCPUs (AMD EPYC), summing to 60 s.", "PBEsol+U search for the lowest filling of the orbitals (9 atoms, 16 k-points, spin-polarised, light settings): 71 s on 4 vCPUs (AMD EPYC).", "Together these used 66 vCPU-minutes."]}}